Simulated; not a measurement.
{"formula": "Rb2CuTe2", "space_group": "C2/m", "property": "optical response and colour of a metal", "method": {"name": "r²SCAN+rVV10", "program": "dft", "known_error": "In our tests on 21 metals, its reflectance near 633 nm missed the measured one by 4 percentage points in the median, but by 19 to 28 in copper, TiN and AuAl₂, and in an earlier test by 38 in VN."}, "notes": ["The spectrum is that of independent particles, without local fields or spin–orbit coupling. The free electrons' damping isn't calculated, but taken as 0.1 eV. The transitions between bands are smeared by 0.1 eV, and their lifetimes, which would smooth peaks and dips, are left out.", "A reflectance is a flat surface's at normal incidence, and the colour is that of its mirror reflection in daylight. They and ε are means over polarisations. The film is free-standing and has that mean ε, and the sunlight is AM1.5G. The sphere is far smaller than the wavelength, and a value for a range is a mean over photon energy. The dip is the lowest clear local minimum from 390 to 750 nm, and its place is only rough.", "The lowest plasmon is taken as the first energy at which ε₁ rises through zero with an ε₂ under 2, or under 5 if that zero is sharp. The strongest peak of energy loss can lie far higher."], "caution": "Some of these results are doubtful; see the notes after them.", "values": {"unscreened_plasma_energy_of_free_electrons_eV": 2.09, "least_unscreened_plasma_energy_over_polarisations_eV": 0.19, "polarisation_of_plasmon_and_onset": "in the direction in which the crystal conducts best", "lowest_plasmon_eV": 1.76, "interband_onset_eV": null, "width_of_clear_window_above_plasmon_eV": 1.43, "reflectance_percent": {"450 nm": 14, "550 nm": 8, "633 nm": 6, "650 nm": 9}, "permittivity_at_633_nm": {"ε1": 2.1, "ε2": 0.26}, "dip_in_reflectance": {"wavelength_nm": 620, "reflectance_percent": 5}, "interband_ε2": {"0.5 eV": 10, "0.75 eV": 13, "1 eV": 7.5, "1.25 eV": 6.1, "1.5 eV": 0.97, "2 eV": 0.2, "3 eV": 0.31, "5 eV": 4.9}, "colour_CIELAB": {"L*": 33, "a*": 3, "b*": -17, "C*": 17}, "sunlight_absorbed_by_an_opaque_piece_percent": 67, "daylight_through_a_10_nm_film_percent": 96, "width_of_hyperbolic_range_eV": 1.09, "absorption_of_a_small_sphere_in_water_um2_per_um3": {"400 to 700 nm": 1.7, "700 to 1350 nm": 23}, "mean_interband_ε2_from_800_to_2500_nm": 7.4}, "structure": {"cell": {"a": 13.433, "b": 4.274, "c": 13.16, "beta": 108.47}, "sites": [["Rb", "4i", 0.0826, 0, 0.4051], ["Rb", "4i", 0.331, 0, 0.874], ["Cu", "4i", 0.4042, 0, 0.1967], ["Te", "4i", 0.0597, 0, 0.884], ["Te", "4i", 0.3361, 0, 0.3493]], "relaxed_in": "r²SCAN+rVV10", "starting_structure": "a calculated one from the Alexandria database"}, "ground_state": {"method": "r²SCAN+rVV10", "program": "dft", "energy_above_hull_meV_per_atom": 42, "magnetic_order": "none"}, "notes_on_the_results": {"notes": ["The free electrons' plasma energy is 2.09 eV (3.6 along b, 0.6 at 26° from c and 0.2 at 44° from a). The plasmon is given for light polarised in the direction in which the crystal conducts best. With the transitions between bands, the lowest plasmon lies at 1.76 eV, where that polarisation's ε₁ rises through zero and ε₂, with the free electrons' part, is 0.32.", "Up to 8 eV, the mean ε₂ of the transitions between bands has local peaks of 15 at 0.7 eV and 5.6 at 4.7 eV. For light polarised in the direction in which the crystal conducts best, the ε₂ of the transitions between bands is already over 1 at 0.3 eV, the lowest energy that is looked at, so no onset is given. But it falls under 1 higher up. Counting only energies below 5 eV, it stays there longest from 1.23 eV, and that stretch ends at 3.19 eV. It stays under 1 from the plasmon up to 3.19 eV, which is a clear window of 1.43 eV.", "At 633 nm, by axis, ε is 0.56 + 0.46i at 22° from c, 1.2 + 0.24i along b and 4.6 + 0.07i at 40° from a. Depending on the polarisation, the reflectance runs from 0 to 13%, a contrast of 13 points.", "Between 0.5 and 5 eV, a small sphere of it in water absorbs with its most prominent peak at 1.62 eV, where its cross-section for each volume is 58 μm² per μm³ and ε is −3.5 + 1.1i for the polarisation that absorbs most. The sphere's plasmon needs ε₁ near −3.5 and a small ε₂.", "From 0.74 eV to 1.83 eV the crystal is hyperbolic: ε₁ is negative for one polarisation and positive for another, and in both larger in size than ε₂. The loss matters least at 0.74 eV, where ε is −21 + 6.0i along b and 4.4 + 0.17i at 42° from a. Its lower end is set by the positive ε₁, and just beyond it ε is 4.4 + 16i at 29° from c. Its upper end is set by the negative ε₁, and just beyond it ε is −0.49 + 0.55i at 21° from c. The next widest such range is from 0.30 to 0.72 eV.", "r²SCAN+rVV10 puts the filled d bands of Cu too high, so any transitions from them begin too low, in a true metal by some tenths of an eV. Its free electrons move almost only along one direction. Such a metal often opens a gap by a Peierls distortion, which needs a larger cell or less symmetry than the relaxation allows."]}, "run_times": {"this_property": ["r²SCAN+rVV10 single point with independent-particle optics (10 atoms, 180 k-points, 165 bands, k·p interpolation between the k-points): 68 s on 16 vCPUs (Intel Xeon)."]}}